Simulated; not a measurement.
{"formula": "SmAlO3", "space_group": "Pnma", "property": "the elastic constants, and the bulk, shear and Young's moduli", "method": {"name": "small strains, starting from the crystal as relaxed in PBE", "program": "our DFT code", "run_in": "PBE", "as_run": ["Our DFT code strained the relaxed crystal, in PBE."], "in_general": "The cell is strained slightly along each independent direction, its atoms are relaxed, and the elastic constants are read from the stresses, in the ground state's own method and magnetic order. The moduli are Hill's means for a dense polycrystal at 0 K. They say how a perfect crystal gives at first, and nothing of when it yields or breaks. Our DFT code, VASP or ABINIT gives the forces and stresses, and our own scripts fit the constants to them. Outside our DFT code they also relax the atoms, and they correct VASP's stress for its cutoff.", "caveats": ["Our PAW files hold the 4f electrons of Sm in the core, as those of a trivalent ion, so its 4f moments and levels are left out unless a method treats that shell by name."]}, "notes": ["Our DFT code strained the relaxed crystal, in PBE."], "values": {"bulk_modulus_in_GPa": 179, "shear_modulus_in_GPa": 110, "Young's_modulus_in_GPa": 273}, "structure": {"cell": {"a": 5.36, "b": 7.542, "c": 5.319}, "sites": [["Sm", "4c", 0.0358, 0.25, 0.4912], ["Al", "4a", 0, 0, 0], ["O", "4c", 0.4865, 0.25, 0.5719], ["O", "8d", 0.2186, 0.5386, 0.7195]], "relaxed_in": "PBE", "starting_structure": "a measured one from the Crystallography Open Database"}, "notes_on_the_results": {"notes": ["Elastic constants in GPa (atoms relaxed under strains of about 1%, x along a and y in the plane of a and b): C₁₁ = 269, C₁₂ = 106, C₁₃ = 106, C₂₂ = 302, C₂₃ = 137, C₃₃ = 362, C₄₄ = 133, C₅₅ = 90.5, C₆₆ = 141.", "A polycrystal, by Hill's mean: bulk modulus 179 GPa, shear modulus 110 GPa, Young's modulus 273 GPa, Poisson's ratio 0.25."]}, "run_times": {"this_calculation": ["Our DFT code, PBE relaxation in a fixed cell for the elastic constants, 7 runs (20 atoms, 96 k-points): from 4 s (2 steps) to 26 s (6 steps) on 16 vCPUs, summing to 1.7 min."]}}